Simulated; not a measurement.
{"formula": "C17H15BrN2O2", "space_group": "P-1", "property": "band gap", "method": {"name": "HSE06, without phonons or spin–orbit coupling, but for the values that name the coupling", "program": "dft", "known_error": ""}, "values": {"band_gap_eV": 3.76, "gap_type": "direct", "valence_top_at": "Γ", "conduction_bottom_at": "Γ", "least_direct_gap_eV": 3.76, "band_gap_with_spin_orbit_eV": 3.76}, "structure": {"cell": {"a": 5.641, "b": 10.525, "c": 13.668, "alpha": 69.24, "beta": 78.22, "gamma": 87.04}, "sites": [["C", "2i", -0.0182, 0.1311, 0.1043], ["C", "2i", 0.0362, 0.9478, 0.7076], ["C", "2i", 0.1435, 0.8803, 0.7941], ["C", "2i", 0.1494, 0.5179, 0.2607], ["C", "2i", 0.1728, 0.42, 0.213], ["C", "2i", 0.1898, 0.9935, 0.278], ["C", "2i", 0.2087, 0.0753, 0.088], ["C", "2i", 0.2544, 0.3172, 0.5532], ["C", "2i", 0.2999, 0.937, 0.3739], ["C", "2i", 0.3111, 0.0048, 0.1755], ["C", "2i", 0.346, 0.603, 0.2458], ["C", "2i", 0.3902, 0.4074, 0.1479], ["C", "2i", 0.388, 0.7057, 0.585], ["C", "2i", 0.4146, 0.5065, 0.8686], ["C", "2i", 0.4504, 0.7195, 0.3476], ["C", "2i", 0.4359, 0.2222, 0.5184], ["C", "2i", 0.4352, 0.4099, 0.8197], ["H", "2i", -0.0221, 0.5313, 0.3082], ["H", "2i", 0.0186, 0.3548, 0.2255], ["H", "2i", 0.1255, 0.9545, 0.6277], ["H", "2i", 0.0869, 0.2662, 0.605], ["H", "2i", 0.2159, 0.4044, 0.4864], ["H", "2i", 0.2363, 0.7704, 0.5968], ["H", "2i", 0.3188, 0.8344, 0.7831], ["H", "2i", 0.2451, 0.514, 0.9204], ["H", "2i", 0.3047, 0.0877, 0.0079], ["H", "2i", 0.3194, 0.6113, 0.5838], ["H", "2i", 0.2826, 0.3433, 0.8329], ["H", "2i", 0.3505, 0.1348, 0.5139], ["H", "2i", 0.4062, 0.3332, 0.1086], ["H", "2i", 0.4883, 0.9614, 0.1634], ["H", "2i", 0.4802, 0.6801, 0.6521], ["O", "2i", 0.2734, 0.9946, 0.4389], ["O", "2i", 0.3779, 0.3684, 0.6157], ["N", "2i", 0.3102, 0.7052, 0.2905], ["N", "2i", 0.441, 0.8229, 0.3898], ["Br", "2i", 0.1575, 0.7719, 0.0154]], "relaxed_in": "r²SCAN+rVV10", "starting_structure": "a measured one from the Crystallography Open Database"}, "ground_state": {"method": "r²SCAN+rVV10", "program": "dft", "energy_above_hull_meV_per_atom": 244, "band_gap_eV": 2.98, "magnetic_order": "none"}, "notes_on_the_results": {"notes": ["Spin–orbit coupling doesn't change the gap in r²SCAN on this structure, and so is taken not to change HSE06's.", "The remaining notes are on the crystal's structure and ground state.", "Its volume ends 7% smaller than in the measured structure from which it began. The calculation leaves out thermal and zero-point expansion."]}, "run_times": {"this_property": ["HSE06 single point with band energies (74 atoms, 12 k-points, bands at 4 k-points): 50 s on 32 vCPUs (Intel Xeon).", "r²SCAN single point, 2 runs (74 atoms): 9 s (16 k-points) and 28 s (72 k-points) on 16 vCPUs (AMD EPYC).", "r²SCAN single point with band energies, 2 runs (74 atoms, 16 k-points): 12 s (bands at 7 k-points) and 46 s (bands at 85 k-points) on 16 vCPUs.", "r²SCAN+SOC single point with band energies (74 atoms, 16 k-points, with a search for the band edges over many further k-points): 82 s on 16 vCPUs (Intel Xeon).", "Together these used 74 vCPU-minutes.", "Of these, the runs added for a study of the band edges with spin–orbit coupling (methods run: r²SCAN, r²SCAN+SOC) used 47 vCPU-minutes.", "A calculation may also rest on runs that weren't added for it."]}}